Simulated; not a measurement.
{"formula": "Sb(SeH)Se", "space_group": "Pnma", "property": "Bader charges", "method": {"name": "r²SCAN+rVV10, with Bader's analysis of the density", "program": "our DFT code", "known_error": "In our tests on over 100 crystals, our DFT code's and VASP's mean charges of an element differed by 0.01 e in the median, and by about 0.3 e at most, in perchlorates, where our DFT code's match a calculation with all the electrons."}, "notes": ["Sites are numbered by element in the order of the structure's list, and are given only where an element's atoms differ by 0.05 e or more.", "A Bader charge is not an oxidation state: in a salt it's usually smaller, and in an alloy it also counts how the atoms share the space.", "Our own script averages the atoms' charges, and gives any maximum of the density on a bond between two like atoms of a non-metal or metalloid to those atoms.", "The values leave out spin–orbit coupling.", "The remaining notes are on the crystal's structure and ground state.", "The gap in r²SCAN+rVV10 is typically 20 to 30% too narrow, by our tests."], "caution": "The crystal's structure or ground state is in some doubt; see the notes after the results.", "values": {"mean_charges_e": {"Sb": 1.03, "H": -0.06, "Se": -0.48}, "charges_of_unlike_sites_e": {"Se1": -0.29, "Se2": -0.68}, "mean_basin_volumes_Å3": {"Sb": 24.1, "H": 7.2, "Se": 30.2}}, "structure": {"cell": {"a": 8.903, "b": 4.062, "c": 10.139}, "sites": [["Sb", "4c", 0.0975, 0.25, 0.1489], ["H", "4c", 0.4077, 0.25, 0.909], ["Se", "4c", 0.0339, 0.25, 0.6854], ["Se", "4c", 0.3325, 0.25, 0.4565]], "relaxed_in": "r²SCAN+rVV10", "starting_structure": "a calculated one from the Open Quantum Materials Database"}, "ground_state": {"method": "r²SCAN+rVV10", "program": "our DFT code", "energy_above_hull_meV_per_atom": 0, "magnetic_order": "none"}, "notes_on_the_results": {"notes": ["The remaining notes are on the crystal's structure and ground state.", "The crystal's relaxation moved far from the starting structure."]}, "run_times": {"this_property": ["Our DFT code, r²SCAN+rVV10 single point with Bader charges (16 atoms, 108 k-points): 21 s on 16 vCPUs (Intel Xeon)."]}}